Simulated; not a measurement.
{"reaction": "[Zr(OH)₄(H₂O)₂] + C₈H₆O₄ ⇌ [Zr(C₈H₄O₄)(OH)₂(H₂O)₃] + H₂O", "what": "Exchange of hydroxide, oxide or water for C₈H₆O₄, to give Zr(IV) with 1 × phthalate, at a net charge of 0", "ligand": {"name": "phthalate", "as_a_neutral_molecule": "C₈H₆O₄", "SMILES_without_its_movable_protons,_and_with_its_donors_numbered": "[O-:1]C(=[O:2])c1ccccc1C([O-:3])=[O:4]"}, "about": "An equilibrium in water at 25 °C and infinite dilution, of the sort that decides what wet etches, cleans and polishes dissolve and keep in solution. A complex here has one central atom, and is given in its lowest form found, with whatever number of bound waters that has. Ions and ligands are crossed to fill series, so many of these species would really precipitate, polymerise or react further, or form too slowly to be seen, and none of that is considered.", "series": ["Exchange of hydroxide, oxide or water for C₈H₆O₄, to give M(IV) with 1 × phthalate, at a net charge of 0", "Exchange of hydroxide, oxide or water for L, with a charge of 0, to give Zr(IV) with 1 × L, at a net charge of 0", "Exchange of hydroxide, oxide or water for C₈H₆O₄, to give Zr(IV) with n × phthalate, at a net charge of 0", "Exchange of hydroxide, oxide or water for C₈H₆O₄, to give Zr(IV) with 1 × phthalate, at a net charge of q"], "method": {"solvent": "There are two models of the water, both inside a continuum. The fuller one gives each solute 12 explicit outer waters, beyond any that are bound to its centre. The other has no outer waters. The continuum has no hydrogen bonds, and hydrates small or highly charged ions too weakly, so without outer waters a reaction that neutralises charge is often too favourable by many powers of ten.", "structures": "The learned potential OrbMol-v2, with a cheap continuum and corrections from DFT, searched the number of bound waters, the donors, the protons' places, the shape and the conformation. The lowest forms were then relaxed in B3LYP-D4 by PySCF, in C-PCM water with SMD's radii, with def2-SVP on H to F, def2-TZVP on heavier atoms (less the main groups' f functions), and diffuse functions on N, chalcogens and halogens. They were ranked by their free energy in ωB97M-V, the main method, less 8 kJ/mol for each bound water, which is our estimate of its gain from outer waters. The lowest was given outer waters, as were any close second and any likely form with one or two more bound waters, which may last only among outer ones. The lowest of those was then taken, by that method and the potential's vibrations, or by DFT's own where those were in doubt. It's used in every method. The model with no outer waters uses the form from which that cluster was begun, which needn't be its own lowest. Except under its clusters, a species is described below as it is with no outer waters.", "outer_waters": "The learned potential searched about 250 arrangements of the outer waters on that form, and B3LYP-D4 relaxed the whole of the likeliest cluster in which the solute keeps its protons and ligands. Its vibrations are from one-sided differences of DFT's forces, less the potential's estimate of their anharmonic error. A solute X has the chemical potential of X(H₂O)₁₂, less that of (H₂O)₁₂ at a twelfth of the liquid's concentration. One minimum so stands for the liquid's many arrangements. Bound waters may come off as it relaxes, which leaves more than 12 outer ones, and those further ones are subtracted at water's own chemical potential. The solute's conformation isn't searched again among the waters, so it may keep an inner hydrogen bond that they would really open. A free ligand, or an ion with only water's ligands, usually has the mean of two or three independent searches. Any CCSD(T) value with outer waters is ωB97M-V's, plus what CCSD(T) changes in the reaction without them, in which each proton is for this counted as H₃O⁺ less H₂O. There is none if a species has another form among the waters.", "free_energies": "All methods share the terms for nuclear motion: a rigid rotor with B3LYP-D4's unscaled harmonic vibrations, from differences of its forces, with Grimme's free-rotor entropy for modes under about 100 cm⁻¹. Small imaginary wavenumbers, which waters' nearly free turns often give, count as real. The terms include the spin's multiplicity and the symmetry number, which for a complex and its clusters is that of its donors on the nearest ideal polyhedron, halved if it's chiral and its ligand isn't. A linear complex has the whole molecule's, if that is larger. Other forms, conformers and orbital degeneracy aren't counted. Solutes are at 1 mol/L, and water is the pure liquid.", "stand_ins": "So it searched again, with a closed-shell element standing in for the centre, for the outer waters of [Zr(OH)₄(H₂O)₂], and for the outer waters of [Zr(C₈H₄O₄)(OH)₂(H₂O)₃]. DFT relaxed both results with the real element, and the second was taken if it was clearly lower or a new form.", "energies": "Final energies are single points by PySCF, in the def2-TZVPD basis with density fitting, in SMD's continuum of water at 25 °C, with SMD18's radii for Br and I and at least 2 Å for each metal. Elements past Kr have def2's scalar-relativistic core potentials, and there is no other relativity, no spin–orbit coupling and no counterpoise correction. The second continuum is C-PCM, with 1.2 times the van der Waals radii (1.32 Å for H, and at least 2.4 Å for metals) and no surface tensions. The values in a vacuum are on the same structures. There most ions with two or more negative charges don't bind their last electrons, which only the basis holds in. ", "water": "With outer waters, a water molecule's chemical potential is the step from (H₂O)₁₂ to (H₂O)₁₃, by the means of about 16 searches of each. Without them, it's that of one molecule in the continuum, at 55.34 mol/L.", "properties": "Charges, spins and Wiberg's bond orders are of ωB97M-V's orbitals in SMD, in intrinsic atomic orbitals that are built on the free atoms' Hartree–Fock orbitals. The frontier levels are that calculation's too, where the lowest empty one is often a diffuse state, and the dipole is about the centre of mass.", "tests": "Of 464 species that were searched again with twice the starts, 13 came out over 14 kJ/mol lower with outer waters, which is 2.5 powers of ten in a constant, and 13 as much higher. The largest fall was 25 kJ/mol. Of 925 searches of outer waters on ions that had several, 1 ended over 25 kJ/mol above their middle one, or the lower of two. Such a stray is left out, but wouldn't be noticed in a complex with a ligand, which nearly always has only one. In 189 reactions with no outer waters, ωB97M-V/def2-QZVPPD was 2.9 kJ/mol from the main method on average (4.2% of their free energies' mean size). In 189 reactions with no outer waters, ωB97M-V by Psi4 was 0.9 kJ/mol from the main method on average (1.3% of their free energies' mean size).", "runs": "The runs below include those on rival forms, whose warnings needn't apply to the forms that are used."}, "results": [{"model": "with 12 outer waters", "equation": "[Zr(OH)₄(H₂O)₂] + C₈H₆O₄ ⇌ [Zr(C₈H₄O₄)(OH)₂(H₂O)₃] + H₂O", "known_error": "We found too few measured constants of this sort to check it. As a rough guide, this is the check of our binding constants. Against 553 binding constants that were measured, or follow from measured constants, ωB97M-V's values with 12 outer waters were 2.5 powers of ten off on average (50% of their mean size), with a mean error of +1.8.", "scatter": "Independent searches of one solute's outer waters scatter by about 6 kJ/mol, which here is a standard deviation of about 1.3 in the value.", "log₁₀ K of exchange": {"ωB97M-V": 9.3, "PBE0-D3(BJ)": 7.7, "r²SCAN-D4": 7.5}, "agreement": "The 3 methods agree in sign, and span 1.8, or 19% of ωB97M-V's value. They share the structures and the model of the water, whose errors aren't in that spread."}, {"model": "with no outer waters", "equation": "[Zr(OH)₄(H₂O)₂] + C₈H₆O₄ ⇌ [Zr(C₈H₄O₄)(OH)₂(H₂O)₃] + H₂O", "known_error": "We found too few measured constants of this sort to check it. As a rough guide, this is the check of our binding constants. Against 553 binding constants that were measured, or follow from measured constants, ωB97M-V's values with no outer waters were 9.3 powers of ten off on average (185% of their mean size), with a mean error of +9.3.", "log₁₀ K of exchange": {"ωB97M-V": 7.9, "PBE0-D3(BJ)": 7.5, "r²SCAN-D4": 8.1, "LC-ωPBE-D3(BJ)": 7.6}, "agreement": "The 4 methods agree in sign, and span 0.6, or 8% of ωB97M-V's value. They share the structures and the model of the water, whose errors aren't in that spread.", "in_another_continuum": {"ωB97M-V in C-PCM": 7.4}}], "free_energy's_parts_kJ_per_mol": {"ωB97M-V energy in a vacuum": -126.5, "ωB97M-V SMD solvation": 35.6, "B3LYP-D4 nuclear motion, with spin and symmetry": 45.6, "total with no outer waters": -45.3, "ωB97M-V change to the model with outer waters": -7.9, "total with 12 outer waters": -53.2}, "species": [{"species": "[Zr(OH)₄(H₂O)₂]", "spin": "singlet", "coordination_number": 6, "shape": "distorted octahedral", "opposite_each_other": ["H₂O and OH", "H₂O and OH", "OH and OH"], "bonds_to_the_centre": [{"donor": "OH", "B3LYP-D4_lengths_Å": [2.015, 2.015, 2.033, 2.061], "ωB97M-V_bond_orders": [0.83, 0.83, 0.79, 0.7]}, {"donor": "H₂O", "B3LYP-D4_lengths_Å": [2.362, 2.386], "ωB97M-V_bond_orders": [0.27, 0.25]}], "ωB97M-V_charges_e": {"Zr": 1.71, "H₂O, on average": 0.15, "OH, on average": -0.51}, "most_positive_proton": {"on": "O", "ωB97M-V_charge_e": 0.434, "B3LYP-D4_bond_length_Å": 0.97}, "ωB97M-V_levels_eV": {"highest filled": -10.62, "lowest empty": 0.563}, "ωB97M-V_dipole_D": 12.21, "ωB97M-V_SMD_solvation_energy_kJ_per_mol": -176.8, "B3LYP-D4_zero_point_energy_kJ_per_mol": 250.1, "symmetry_number": 2, "searched": {"relaxations by the learned potential": 264, "constitutions ranked by DFT": 14, "forms that DFT began to relax": 6}, "other_forms": [{"form": "[Zr(OH)₄(H₂O)]", "spin": "singlet", "shape": "trigonal bipyramidal", "donors": {"OH": 4, "H₂O": 1}, "free_energy_above_it_with_no_outer_waters_kJ_per_mol": {"ωB97M-V": 7.4, "PBE0-D3(BJ)": 0.7, "r²SCAN-D4": 7.3, "LC-ωPBE-D3(BJ)": 3.1}}, {"form": "[Zr(OH)₄(H₂O)₃]", "spin": "singlet", "shape": "capped octahedral", "donors": {"H₂O": 3, "OH": 4}, "free_energy_above_it_with_no_outer_waters_kJ_per_mol": {"ωB97M-V": 27.1, "PBE0-D3(BJ)": 32.0, "r²SCAN-D4": 24.3, "LC-ωPBE-D3(BJ)": 34.2}}], "its_clusters_with_outer_waters": [{"hydrogen_bonds_given_to_the_outer_waters": 7, "hydrogen_bonds_taken_from_them": 5, "ωB97M-V_charge_on_them_e": 0.01, "B3LYP-D4_bonds_to_the_centre_Å": {"OH": [2.018, 2.043, 2.054, 2.1], "H₂O": [2.294, 2.315]}, "ωB97M-V_chemical_potential_less_that_with_no_outer_waters_kJ_per_mol": -18.4}, {"hydrogen_bonds_given_to_the_outer_waters": 7, "hydrogen_bonds_taken_from_them": 4, "ωB97M-V_charge_on_them_e": 0.1, "B3LYP-D4_bonds_to_the_centre_Å": {"OH": [2.018, 2.028, 2.04, 2.074], "H₂O": [2.307, 2.366]}, "ωB97M-V_chemical_potential_less_that_with_no_outer_waters_kJ_per_mol": -4.7}, {"hydrogen_bonds_given_to_the_outer_waters": 8, "hydrogen_bonds_taken_from_them": 7, "ωB97M-V_charge_on_them_e": -0.05, "B3LYP-D4_bonds_to_the_centre_Å": {"OH": [2.003, 2.031, 2.077, 2.115], "H₂O": [2.304, 2.339]}, "ωB97M-V_chemical_potential_less_that_with_no_outer_waters_kJ_per_mol": -9.5}]}, {"species": "C₈H₆O₄", "spin": "singlet", "the_ligands'_movable_protons_are_on": {"carboxyl O": 2}, "most_positive_proton": {"on": "O", "ωB97M-V_charge_e": 0.434, "B3LYP-D4_bond_length_Å": 0.976}, "ωB97M-V_most_negative_donor's_charge_e": -0.59, "ωB97M-V_levels_eV": {"highest filled": -9.762, "lowest empty": 0.223}, "ωB97M-V_dipole_D": 5.25, "ωB97M-V_SMD_solvation_energy_kJ_per_mol": -55.5, "B3LYP-D4_zero_point_energy_kJ_per_mol": 340.0, "symmetry_number": 1, "searched": {"relaxations by the learned potential": 176, "constitutions ranked by DFT": 1, "forms that DFT began to relax": 5}, "its_clusters_with_outer_waters": [{"hydrogen_bonds_given_to_the_outer_waters": 2, "hydrogen_bonds_taken_from_them": 4, "ωB97M-V_charge_on_them_e": 0.1, "ωB97M-V_chemical_potential_less_that_with_no_outer_waters_kJ_per_mol": 0.5}, {"hydrogen_bonds_given_to_the_outer_waters": 2, "hydrogen_bonds_taken_from_them": 3, "ωB97M-V_charge_on_them_e": 0.11, "ωB97M-V_chemical_potential_less_that_with_no_outer_waters_kJ_per_mol": -7.6}, {"hydrogen_bonds_given_to_the_outer_waters": 2, "hydrogen_bonds_taken_from_them": 2, "ωB97M-V_charge_on_them_e": 0.19, "ωB97M-V_chemical_potential_less_that_with_no_outer_waters_kJ_per_mol": -1.3}]}, {"species": "[Zr(C₈H₄O₄)(OH)₂(H₂O)₃]", "spin": "singlet", "coordination_number": 7, "shape": "capped octahedral", "opposite_each_other": ["H₂O and OH", "OH and carboxyl O of C₈H₄O₄"], "bonds_to_the_centre": [{"donor": "carboxyl O of C₈H₄O₄", "B3LYP-D4_lengths_Å": [2.141, 2.207], "ωB97M-V_bond_orders": [0.49, 0.42]}, {"donor": "OH", "B3LYP-D4_lengths_Å": [2.004, 2.007], "ωB97M-V_bond_orders": [0.86, 0.85]}, {"donor": "H₂O", "B3LYP-D4_lengths_Å": [2.332, 2.333, 2.334], "ωB97M-V_bond_orders": [0.31, 0.31, 0.32]}], "ωB97M-V_charges_e": {"Zr": 1.74, "C₈H₄O₄": -1.28, "H₂O, on average": 0.15, "OH, on average": -0.46}, "most_positive_proton": {"on": "O", "ωB97M-V_charge_e": 0.437, "B3LYP-D4_bond_length_Å": 0.972}, "ωB97M-V_levels_eV": {"highest filled": -9.469, "lowest empty": 0.379}, "ωB97M-V_dipole_D": 9.61, "ωB97M-V_SMD_solvation_energy_kJ_per_mol": -165.9, "B3LYP-D4_zero_point_energy_kJ_per_mol": 544.8, "symmetry_number": 0.5, "searched": {"relaxations by the learned potential": 220, "constitutions ranked by DFT": 32, "forms that DFT began to relax": 9}, "other_forms": [{"form": "[Zr(C₈H₄O₄)(OH)₂(H₂O)₂]", "spin": "singlet", "shape": "octahedral", "donors": {"carboxyl O of C₈H₄O₄": 2, "H₂O": 2, "OH": 2}, "free_energy_above_it_with_no_outer_waters_kJ_per_mol": {"ωB97M-V": -5.0, "PBE0-D3(BJ)": -11.7, "r²SCAN-D4": -1.2, "LC-ωPBE-D3(BJ)": -15.6}}, {"form": "[Zr(C₈H₅O₄)(OH)₃(H₂O)₂]", "spin": "singlet", "shape": "octahedral", "donors": {"carboxyl O of C₈H₅O₄": 1, "H₂O": 2, "OH": 3}, "the_ligands'_movable_protons_are_on": {"carboxyl O": 1}, "free_energy_above_it_with_no_outer_waters_kJ_per_mol": {"ωB97M-V": 8.5, "PBE0-D3(BJ)": 0.8, "r²SCAN-D4": 4.4, "LC-ωPBE-D3(BJ)": 3.5}}], "B3LYP-D4_harmonic_wavenumbers_cm⁻¹": "27 42 83 97 103 106 125 132 147 160 163 180 194 206 209 219 226 250 264 277 281 285 299 313 335 358 368 376 400 430 448 456 488 526 538 546 554 581 592 599 602 659 692 726 747 770 793 825 843 855 876 923 1003 1039 1060 1102 1156 1162 1181 1274 1354 1360 1394 1474 1504 1569 1574 1581 1608 1617 1634 1655 3189 3198 3206 3214 3448 3457 3739 3788 3795 3815 3817 3822", "B3LYP-D4_atoms_Å": "Zr 0.000 0.000 0.000; O -0.154 1.147 -1.880; C 0.299 0.697 -3.001; O 1.489 0.796 -3.347; C -0.684 0.026 -3.926; C -0.883 0.590 -5.192; C -1.799 0.028 -6.084; C -2.517 -1.116 -5.723; C -2.316 -1.691 -4.469; C -1.405 -1.135 -3.559; C -1.218 -1.799 -2.229; O -0.159 -1.467 -1.551; O -2.049 -2.609 -1.788; H -0.323 1.485 -5.473; H -1.950 0.485 -7.065; H -3.229 -1.563 -6.420; H -2.862 -2.592 -4.183; O 2.171 -0.131 -0.844; O -1.369 -1.723 0.780; O 0.970 -0.511 1.677; O -1.661 0.968 0.574; O 0.974 2.055 0.515; H 2.251 0.271 -1.741; H 2.855 0.286 -0.296; H -1.773 -2.229 0.036; H -2.097 -1.446 1.359; H 1.841 -0.174 1.932; H -1.748 1.926 0.465; H 0.773 2.758 -0.126; H 0.739 2.413 1.387", "forms_compared_with_outer_waters": {"about": "Each is from its own search, and as DFT left it. Their free energies are by ωB97M-V and the learned potential's vibrations, and are unsure by about 10 kJ/mol. ", "forms": [{"form": "[Zr(C₈H₄O₄)(OH)₂(H₂O)₃]", "spin": "singlet", "shape": "capped trigonal prismatic", "donors": {"carboxyl O of C₈H₄O₄": 2, "H₂O": 3, "OH": 2}, "free_energy_kJ_per_mol": 0}, {"form": "[Zr(C₈H₄O₄)(OH)₂(H₂O)₂]", "spin": "singlet", "shape": "octahedral", "donors": {"carboxyl O of C₈H₄O₄": 2, "H₂O": 2, "OH": 2}, "free_energy_kJ_per_mol": 2}, {"form": "[Zr(C₈H₄O₄)(OH)₂(H₂O)₄]", "spin": "singlet", "shape": "dodecahedral", "donors": {"carboxyl O of C₈H₄O₄": 2, "H₂O": 4, "OH": 2}, "free_energy_kJ_per_mol": 11}]}, "its_clusters_with_outer_waters": [{"hydrogen_bonds_given_to_the_outer_waters": 6, "hydrogen_bonds_taken_from_them": 7, "ωB97M-V_charge_on_them_e": 0.02, "B3LYP-D4_bonds_to_the_centre_Å": {"carboxyl O of C₈H₄O₄": [2.153, 2.244], "OH": [2.033, 2.034], "H₂O": [2.229, 2.294, 2.311]}, "ωB97M-V_chemical_potential_less_that_with_no_outer_waters_kJ_per_mol": -30.6}], "the_first_cluster's_B3LYP-D4_atoms_Å": "Zr 0.000 0.000 0.000; O -0.363 0.850 -2.044; C 0.261 0.467 -3.103; O 1.372 0.934 -3.432; C -0.403 -0.544 -3.995; C -0.526 -0.216 -5.351; C -1.173 -1.081 -6.237; C -1.694 -2.292 -5.775; C -1.567 -2.632 -4.427; C -0.925 -1.772 -3.525; C -0.785 -2.207 -2.097; O 0.142 -1.628 -1.401; O -1.531 -3.074 -1.612; H -0.125 0.734 -5.709; H -1.269 -0.806 -7.290; H -2.194 -2.976 -6.464; H -1.956 -3.584 -4.062; O 2.175 -0.045 -0.729; O -1.234 -1.762 0.845; O 0.916 -0.311 1.789; O -1.756 0.905 0.481; O 0.740 2.086 0.262; H 2.328 0.234 -1.648; H 2.884 0.400 -0.167; H -1.420 -2.430 0.147; H -2.113 -1.521 1.236; H 1.531 0.353 2.169; H -1.924 1.856 0.287; H 1.256 2.562 -0.439; H 0.590 2.658 1.054; O 0.342 3.301 2.628; H -0.446 2.779 2.949; H 0.169 4.233 2.826; O 2.433 -2.564 1.794; H 2.241 -3.045 2.613; H 1.840 -1.768 1.813; O 4.943 -1.503 1.571; H 4.062 -1.934 1.714; H 5.380 -1.526 2.436; O 2.978 -0.379 -5.287; H 3.863 -0.318 -4.899; H 2.394 0.084 -4.644; O 2.001 3.159 -1.849; H 1.876 2.390 -2.453; H 2.959 3.290 -1.785; O -3.618 -0.694 1.552; H -3.094 0.047 1.149; H -3.719 -0.450 2.484; O 4.060 0.979 0.782; H 4.460 0.130 1.096; H 3.578 1.327 1.565; O 2.517 1.689 2.974; H 2.810 1.584 3.891; H 1.812 2.378 2.984; O -0.525 -0.726 4.051; H 0.019 -0.657 3.223; H 0.115 -0.677 4.776; O -1.694 1.658 3.220; H -1.763 1.362 2.285; H -1.316 0.870 3.673; O -0.878 3.614 -2.254; H 0.034 3.939 -2.157; H -0.764 2.640 -2.205; O -2.242 3.630 0.124; H -1.676 4.010 0.813; H -1.735 3.751 -0.716"}], "run_times": ["a search by a learned potential (OrbMol-v2, with a cheap continuum), with single points by B3LYP-D4 in C-PCM water in PySCF, 3 runs (3 to 21 atoms): 18 to 252 s each on 8 vCPUs (AMD EPYC).", "relaxation of the likeliest forms by B3LYP-D4 in C-PCM water, in PySCF, 2 runs (18 atoms): 296 to 407 s each on 8 vCPUs (AMD EPYC, Intel Xeon).", "a search by a learned potential (OrbMol-v2, with a cheap continuum), with single points and forces by B3LYP-D4 in C-PCM water in PySCF (21 atoms): 198 s on 8 vCPUs (Intel Xeon).", "relaxation of the likeliest forms by B3LYP-D4 in C-PCM water, in PySCF (3 atoms): 17 s on 4 vCPUs (AMD EPYC).", "vibrations by B3LYP-D4 in C-PCM water, in PySCF, 2 runs (3 to 12 atoms): 5 to 289 s each on 4 vCPUs (AMD EPYC).", "def2-TZVPD single points in PySCF, in four functionals in SMD water, and in ωB97M-V also in C-PCM and a vacuum, 9 runs (3 to 18 atoms): 11 to 670 s each on 4 vCPUs (AMD EPYC).", "vibrations by B3LYP-D4 in C-PCM water, in PySCF, 4 runs (15 to 27 atoms): 212 to 1,579 s each on 16 vCPUs (AMD EPYC).", "a search for forms with more bound waters by a learned potential (OrbMol-v2, with a cheap continuum), with single points by B3LYP-D4 in C-PCM water in PySCF, 2 runs (21 to 33 atoms): 81 to 149 s each on 8 vCPUs (Intel Xeon).", "a search of outer waters by a learned potential (OrbMol-v2, with a cheap continuum), 9 runs (51 to 69 atoms): 812 to 1,920 s each on 32 vCPUs (AMD EPYC).", "relaxation with outer waters by B3LYP-D4 in C-PCM water, in PySCF, 9 runs (51 to 54 atoms): 617 to 936 s each on 16 vCPUs (AMD EPYC, Intel Xeon).", "a search of outer waters by a learned potential (OrbMol-v2, with a cheap continuum), with a closed-shell stand-in for the centre, 6 runs (51 to 69 atoms): 748 to 2,303 s each on 32 vCPUs (AMD EPYC, Intel Xeon).", "vibrations with outer waters by B3LYP-D4 in C-PCM water, in PySCF, 16 runs (51 to 66 atoms): 1,407 to 5,027 s each on 32 vCPUs (AMD EPYC, Intel Xeon).", "def2-TZVPD single points in PySCF, in three functionals in SMD water, 3 runs (51 atoms): 867 to 1,027 s each on 16 vCPUs (AMD EPYC, Intel Xeon).", "def2-TZVPD single points in PySCF, in three functionals in SMD water, 4 runs (54 to 63 atoms): 702 to 1,667 s each on 32 vCPUs (AMD EPYC, Intel Xeon).", "a search by a learned potential (OrbMol-v2, with a cheap continuum), with single points and forces by B3LYP-D4 in C-PCM water in PySCF (36 atoms): 1,056 s on 16 vCPUs (Intel Xeon).", "relaxation of the likeliest forms by B3LYP-D4 in C-PCM water, in PySCF (33 atoms): 1,318 s on 16 vCPUs (AMD EPYC).", "def2-TZVPD single points in PySCF, in four functionals in SMD water, and in ωB97M-V also in C-PCM and a vacuum, 3 runs (27 to 30 atoms): 1,206 to 1,585 s each on 8 vCPUs (AMD EPYC).", "def2-TZVPD single points in PySCF, in four functionals in SMD water, and in ωB97M-V also in C-PCM and a vacuum (33 atoms): 868 s on 16 vCPUs (AMD EPYC).", "vibrations by B3LYP-D4 in C-PCM water, in PySCF, 2 runs (30 atoms): 913 to 1,991 s each on 32 vCPUs (AMD EPYC).", "relaxation with outer waters by B3LYP-D4 in C-PCM water, in PySCF, 6 runs (63 to 69 atoms): 1,244 to 3,047 s each on 32 vCPUs (AMD EPYC).", "def2-TZVPD single points in PySCF, in three functionals in SMD water, 2 runs (66 to 69 atoms): 1,118 to 1,437 s each on 60 vCPUs (Intel Xeon)."]}